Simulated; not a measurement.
{"formula": "LiAgNpBr6", "space_group": "P-31c", "property": "Bader charges", "method": {"name": "r²SCAN+U (U = 1 eV on Np), with Bader's analysis of the density", "program": "our DFT code", "known_error": "In our tests on over 100 crystals, our DFT code's and VASP's mean charges of an element differed by 0.01 e in the median, and by about 0.3 e at most, in perchlorates, where our DFT code's match a calculation with all the electrons."}, "notes": ["A Bader charge is not an oxidation state: in a salt it's usually smaller, and in an alloy it also counts how the atoms share the space.", "Our own script averages the atoms' charges, and gives any maximum of the density on a bond between two like atoms of a non-metal or metalloid to those atoms.", "The values leave out spin–orbit coupling.", "The remaining notes are on the crystal's structure and ground state.", "The ground state's moments on neptunium are the spins alone, without the orbital moments that spin–orbit coupling brings. The real moments on neptunium, and their order, may be quite different, or they may vanish.", "r²SCAN+U can choose the wrong magnetic order, or give one to a crystal that really has none."], "caution": "The crystal's structure or ground state is in some doubt; see the notes after the results.", "structure": {"cell": {"a": 6.928, "c": 12.805}, "sites": [["Li", "2c", "1/3", "2/3", 0.25], ["Ag", "2b", 0, 0, 0], ["Np", "2d", "2/3", "1/3", 0.25], ["Br", "12i", 0.0022, 0.3454, 0.1268]], "relaxed_in": "r²SCAN+U (U = 1 eV on Np)", "starting_structure": "a calculated one from the Alexandria database"}, "values": {"mean_charges_e": {"Li": 0.91, "Ag": 0.59, "Np": 2.17, "Br": -0.61}, "mean_basin_volumes_Å3": {"Li": 4.0, "Ag": 20.7, "Np": 19.6, "Br": 36.8}}, "ground_state": {"method": "r²SCAN+U", "program": "our DFT code", "energy_above_hull_meV_per_atom": 7, "magnetic_order": "ferromagnetic", "kind_of_order_is_decided_in_this_method": false}, "notes_on_the_results": {"notes": ["The remaining notes are on the crystal's structure and ground state.", "The magnetic order is undecided, since the lowest states are too close to rank with confidence.", "The gap depends on the order: in r²SCAN+U and on the same k-points, another state, with opposed spins and no net moment, has a gap that is 0.07 eV wider."]}, "run_times": {"this_property": ["Our DFT code, r²SCAN+U single point with Bader charges (18 atoms, 96 k-points, spin-polarised): 36 s on 16 vCPUs (Intel Xeon)."]}}